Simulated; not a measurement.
{"formula": "YZnGa", "space_group": "P6_3/mmc", "property": "Bader charges", "method": {"name": "r²SCAN, with Bader's analysis of the density", "program": "our DFT code", "known_error": "In our tests on over 100 crystals, our DFT code's and VASP's mean charges of an element differed by 0.01 e in the median, and by about 0.3 e at most, in perchlorates, where our DFT code's match a calculation with all the electrons."}, "notes": ["A Bader charge is not an oxidation state: in a salt it's usually smaller, and in an alloy it also counts how the atoms share the space.", "Our own script averages the atoms' charges, and gives any maximum of the density on a bond between two like atoms of a non-metal or metalloid to those atoms.", "Electrons between the atoms, as in an electride, count as an atom's unless the density has a maximum there.", "The remaining notes are on the crystal's structure and ground state.", "A real form can lie above another if it is made at high pressure or temperature. DFT can also misrank two forms, as r²SCAN puts rutile above anatase, and hcp Co above bcc."], "caution": "The crystal's structure or ground state is in some doubt; see the notes after the results.", "values": {"mean_charges_e": {"Y": 1.62, "Zn": -0.57, "Ga": -1.05}, "mean_basin_volumes_Å3": {"Y": 16.4, "Zn": 19.7, "Ga": 24.2}}, "structure": {"cell": {"a": 4.344, "c": 7.376}, "sites": [["Y", "2a", 0, 0, 0], ["Zn", "2c", "1/3", "2/3", 0.25], ["Ga", "2d", "1/3", "2/3", 0.75]], "relaxed_in": "r²SCAN", "starting_structure": "a calculated one from the Open Quantum Materials Database"}, "ground_state": {"method": "r²SCAN", "program": "our DFT code", "energy_above_hull_meV_per_atom": 24, "magnetic_order": "none"}, "notes_on_the_results": {"notes": ["The remaining notes are on the crystal's structure and ground state.", "The crystal's relaxation began in space group Pnma with 12 atoms in the primitive cell, and ended within 0.03 Å of the higher symmetry of space group P6_3/mmc.", "The crystal lies 24 meV per atom above another structure of this formula, one built by analogy with a form of ErZnGa, in space group P6_3mc."]}, "run_times": {"this_property": ["Our DFT code, r²SCAN single point with Bader charges (6 atoms, 1,008 k-points): 16 s on 4 vCPUs (Intel Xeon)."]}}